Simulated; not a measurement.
{"formula": "SrIn2As2", "space_group": "P6_3/mmc", "property": "the elastic constants, and the bulk, shear and Young's moduli, in a hybrid", "method": {"name": "small strains in a hybrid, starting from the crystal as relaxed in B3LYP", "program": "dft", "run_in": "B3LYP", "as_run": ["The DFT code strained the relaxed crystal in B3LYP. Its stresses aren't corrected for its coarse k-mesh, since r²SCAN's gap is so narrow that a strain may close it."], "in_general": "The crystal is strained slightly along each independent direction, in the hybrid that relaxed it and its own magnetic order. Each cell's atoms are relaxed on a coarse k-mesh, and r²SCAN's change of stress on a fine one corrects for that, except in a magnetic or correlated insulator, or where a strain nearly closes r²SCAN's gap. The moduli are Hill's means at 0 K. The DFT code relaxes the crystal and each strained cell's atoms, and gives the stresses. Our own scripts combine them and fit the constants."}, "caution": "Some of these results are doubtful; see the notes after them.", "structure": {"cell": {"a": 4.33, "c": 18.444}, "sites": [["Sr", "2a", 0, 0, 0], ["In", "4f", "1/3", "2/3", 0.173], ["As", "4f", "1/3", "2/3", 0.6091]], "relaxed_in": "B3LYP", "starting_structure": "a calculated one from the Materials Project"}, "values": {"bulk_modulus_in_GPa": 44, "shear_modulus_in_GPa": 30, "Young's_modulus_in_GPa": 74}, "notes_on_the_results": {"notes": ["The DFT code strained the relaxed crystal in B3LYP. Its stresses aren't corrected for its coarse k-mesh, since r²SCAN's gap is so narrow that a strain may close it.", "Elastic constants in GPa (atoms relaxed under strains of about 1%, x along a and y in the plane of a and b): C₁₁ = 86.6, C₁₂ = 22.6, C₁₃ = 22.0, C₃₃ = 85.6, C₄₄ = 28.3.", "A polycrystal, by Hill's mean: bulk modulus 43.5 GPa, shear modulus 30.5 GPa, Young's modulus 74.1 GPa, Poisson's ratio 0.22."]}, "run_times": {"this_calculation": ["B3LYP relaxation in a fixed cell for the elastic constants, 5 runs (10 atoms, 50 k-points, 4 steps): 36 to 74 s each on 16 vCPUs, summing to 4.1 min."]}}